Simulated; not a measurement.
{"formula": "BaP3NO11", "space_group": "P2_1/c", "property": "effective masses", "method": {"name": "r²SCAN without spin–orbit coupling or phonons, as the bare bands' conductivity masses, averaged over each edge's carriers at 300 K", "program": "The DFT code and BoltzTraP2 26.3.1"}, "notes": ["A carrier's mass is the harmonic mean over directions.", "The distance to the next band is the least at one k-point, among the states within 0.1 eV of the edge.", "A density-of-states mass gives the effective density of states at 300 K, and can lie under the conductivity mass where a band isn't parabolic.", "Values are capped at 50 mₑ. A heavier mass is only rough, and the interpolation's noise can make it far too light.", "Coordinates of k are in the reciprocal axes of the conventional cell.", "The remaining notes are on the crystal's structure and ground state.", "The gap in r²SCAN is typically 20 to 30% too narrow, by our tests."], "caution": "Some of these results are doubtful; see the notes after them.", "values": {"electron_mass_mₑ": "over 50", "electron_masses_by_direction_mₑ": {"along a": 45, "along b": "over 50", "normal to the ab plane": "over 50"}, "electron_density_of_states_mass_mₑ": 26, "effective_density_of_conduction_states_at_300_K_per_cm3": 3.3e+21, "conduction_bottom_at": "zone-boundary point k = (0, 0, 0.5)", "distance_to_the_next_conduction_band_eV": 0.0, "hole_mass_mₑ": "over 50", "hole_masses_by_direction_mₑ": {"at 3° from a": 34, "along b": 47, "at 3° from the normal to the ab plane": "over 50"}, "hole_density_of_states_mass_mₑ": 23, "effective_density_of_valence_states_at_300_K_per_cm3": 2.8e+21, "valence_top_at": "zone-boundary point k = (0.5, 0, 0)", "distance_to_the_next_valence_band_eV": 0.0}, "structure": {"cell": {"a": 7.173, "b": 12.666, "c": 12.541, "beta": 113.88}, "sites": [["Ba", "4e", 0.1312, 0.0568, 0.369], ["P", "4e", 0.1534, 0.6722, 0.6643], ["P", "4e", 0.0838, 0.6395, 0.4247], ["P", "4e", 0.3082, 0.6723, 0.0575], ["N", "4e", 0.3015, 0.2727, 0.603], ["O", "4e", 0.0338, 0.2366, 0.8654], ["O", "4e", 0.1514, 0.1531, 0.1483], ["O", "4e", 0.1237, 0.5984, 0.5503], ["O", "4e", 0.168, 0.5826, 0.0498], ["O", "4e", 0.2365, 0.6031, 0.7672], ["O", "4e", 0.1567, 0.5687, 0.3569], ["O", "4e", 0.2693, 0.1826, 0.6079], ["O", "4e", 0.1841, 0.7478, 0.9455], ["O", "4e", 0.3351, 0.7506, 0.1635], ["O", "4e", 0.4134, 0.1724, 0.0838], ["O", "4e", 0.4896, 0.1476, 0.4408]], "relaxed_in": "r²SCAN", "starting_structure": "a calculated one from the Materials Project"}, "ground_state": {"method": "r²SCAN", "program": "dft", "energy_above_hull_meV_per_atom": 41, "magnetic_order": "none"}, "notes_on_the_results": {"notes": ["Electrons, whose edge lies at the zone-boundary point k = (0, 0, 0.5): 45.2 mₑ along a, 260 along b and 810 normal to the ab plane, with a harmonic mean of 110. Their density-of-states mass, with all bands and valleys, is 26.0 mₑ. Two bands meet at the edge, to within 5 meV.", "Holes, whose edge lies at the zone-boundary point k = (0.5, 0, 0): 33.9 mₑ at 3° from a, 46.9 along b and 260 at 3° from the normal to the ab plane, with a harmonic mean of 55. Their density-of-states mass, with all bands and valleys, is 23.0 mₑ. At the edge's own wavevector, the next band lies 0.01 eV lower. Among the states within 0.1 eV of the edge, that vertical distance falls to zero.", "HSE06 puts the conduction bottom at Γ, so the electrons' masses may differ from these.", "A check of the slopes at some points suggests that the interpolation makes the holes about 8% too heavy.", "The remaining notes are on the crystal's structure and ground state.", "The crystal's relaxation moved far from the starting structure."], "on_the_method": {"known_error": "We have no test on bands as narrow as its electrons' and holes', whose masses depend strongly on the functional, and whose real carriers often hop as small polarons."}}, "run_times": {"this_property": ["r²SCAN single point with band energies, 5 runs (64 atoms, 12 k-points): from 9 s (bands at 2 k-points) to 5.4 min (bands at 320 k-points) on 16 vCPUs, summing to 10 min.", "BoltzTraP2, band interpolation and Boltzmann transport (64 atoms, 22 bands, 59 irreducible k-points): 4 s on 4 vCPUs (AMD EPYC).", "Together these used 2.7 vCPU-hours."]}}